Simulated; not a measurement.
{"formula": "Y2Cu2In", "space_group": "P4/mbm", "property": "surface energy and work function", "of": {"face": "(1 1 0)", "terminations": ["Y, with 2 In at 0.81 Å beneath it as cut", "Cu, with Y2Cu2 at 1.26 Å beneath it as cut"]}, "method": {"name": "r²SCAN on a slab", "program": "dft", "known_error": "In our r²SCAN tests, work functions were 0.2 eV too low on average and up to 0.7 (37 faces of 16 crystals), and five elements' mean surface energies within 21% of measurement; compounds' are untested."}, "notes": ["The surface stress is rough: in our test on one face of a metal, it went from 0.8 to 1.9 N/m with the mesh and the thickness.", "The cut breaks 15.1 Y–Cu (2.88 to 2.92 Å), 10.1 Cu–In (2.99 Å), 10.1 Y–In (3.35 Å) and 2.5 Y–Y (3.69 Å) bonds per nm², for the two new faces together.", "The slab's two sides differ, so its energy and stress are their means, and any pair of numbers is in the order of the terminations.", "The slab is bare and stoichiometric. A learned potential (PET-OMat) chose its cut and starting positions, from which r²SCAN relaxed it, with its middle held. A reconstruction may have been missed, and no other thickness was tried."], "structure": {"cell": {"a": 7.501, "c": 3.747}, "sites": [["Y", "4g", 0.174, 0.674, 0], ["Cu", "4h", 0.3808, 0.8808, 0.5], ["In", "2b", 0, 0, 0.5]], "relaxed_in": "r²SCAN", "starting_structure": "a calculated one from the Materials Project", "slab": {"atoms": 30, "thickness_A": 15.9, "surface_cell": {"a": 3.75, "b": 10.61, "gamma": 90.0}}}, "values": {"mean_surface_energy_J_per_m2": 1.33, "work_function_eV": [3.54, 4.12], "mean_tensile_surface_stress_averaged_over_directions_N_per_m": 1.0, "outer_atoms_move_out_from_slab_middle_A": [{"Y": -0.17}, {"Cu": -0.13}]}, "ground_state": {"method": "r²SCAN", "program": "dft", "energy_above_hull_meV_per_atom": 0, "magnetic_order": "none"}, "notes_on_the_results": {"notes": ["Another cut of this face gives 1.36 J/m², as the mean of its two sides.", "Another cut of this face gives 1.36 J/m²."]}, "run_times": {"this_property": ["The learned potential PET-OMat, first guess at the structure, which DFT may not use (10 atoms): 9 s on 4 vCPUs (AMD EPYC).", "The learned potential PET-OMat, screening and relaxations of candidate slabs, 3 runs (at most 112 atoms): from 27 s (1 face) to 3.6 min (10 faces) on 16 vCPUs, summing to 4.6 min.", "r²SCAN relaxation in a fixed cell, 5 runs (cell with vacuum, 5 steps): from 55 s (20 atoms, 50 k-points) to 4.6 min (60 atoms, 20 k-points) on 16 vCPUs (AMD EPYC), summing to 9.4 min.", "r²SCAN single point, 9 runs: from 17 s (10 atoms, 1,080 k-points) to 3.6 min (60 atoms, 45 k-points, cell with vacuum) on 16 vCPUs (AMD EPYC), summing to 11 min.", "Together these used 6.8 vCPU-hours.", "These runs were for 5 cuts of its faces together."]}}